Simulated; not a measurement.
{"series": "Core levels of the products of the adsorption of the hydrides of Ge, As, Se and Br on bare Si(100), with buckled dimers (p(2×2))", "what_changes": "the element", "about": "These values are gathered from the members' own records, and the series may have further members that aren't given here. A pair of members is compared in the methods that have both. The methods disagree on it if two put it in opposite orders, each by more than any stated margin, and it's otherwise too close to tell if one is within that margin. Signs are counted likewise. A percentage is null where the mean size is within the margin. Agreement between methods doesn't show that they're right.", "quantities": [{"quantity": "shift of the named atom's line from the free molecule's, in eV", "methods_and_checks": ["Plane-wave PAW DFT in VASP 6.6.1, as the difference of total energies with and without a core hole, corrected on a surface for the hole's periodic images. Each functional takes the same structure, which r²SCAN+rVV10 in our DFT code relaxed, mostly from a learned potential's proposal. Each element's binding energies are tied to one measured line, so the functionals' agreement on their size shows little, and it's their changes between members that test them. The runs have a frozen core, and on our test molecules r²SCAN's 2p shifts of Al, Si, P and S were on average 6 to 7% larger than all-electron PySCF's, by up to 0.6 eV, and some metals' were off by as large a share or more. A small shift whose initial- and final-state parts nearly cancel can be off by a larger one. A member with unlike atoms of an element gives the sort that its note names. Unless the quantity names an element, that atom can be of another element from one member to the next, as the one that binds comes first. Outside metals each face has its own zero, its vacuum level, so a change of binding energy between faces includes that of their potentials, and spectra wouldn't show it as it stands. Members can differ in their site and coverage, and their own records have the known errors."], "members": [{"member": "GeH4", "note": "3d5/2 of Ge in GeH3, bonded to 3 H, and to Si of the surface; counted from free GeH4's Ge bonded to 4 H; its own record has a doubt; its sort is unchecked against measurements", "r²SCAN": -1.77, "HSE06": -1.74, "PBEsol": -1.84}, {"member": "AsH3", "note": "3d5/2 of As in AsH2, bonded to 2 H, and to Si of the surface; counted from free AsH3's As bonded to 3 H; its own record has a doubt; its sort is unchecked against measurements", "r²SCAN": -2.53, "HSE06": -2.53, "PBEsol": -2.53}, {"member": "H2Se", "note": "3d5/2 of Se in HSe, bonded to H, and to Si of the surface; counted from free H2Se's Se bonded to 2 H; its own record has a doubt; its sort is unchecked against measurements", "r²SCAN": -2.91, "HSE06": -2.94, "PBEsol": -2.92}, {"member": "HBr", "note": "3d5/2 of Br, bonded to Si of the surface; counted from free HBr's Br bonded to H; its sort is unchecked against measurements", "r²SCAN": -3.19, "HSE06": -3.23, "PBEsol": -3.22}], "agreement": {"margin": 0.1, "all methods": {"on_each_member's_sign": {"agree": 4, "disagree": 0}, "on_each_pair's_order": {"agree": 6, "disagree": 0}}, "HSE06 against r²SCAN": {"on_each_member's_sign": {"agree": 4, "disagree": 0}, "on_each_pair's_order": {"agree": 6, "disagree": 0}, "mean_difference": -0.01, "mean_absolute_difference_as_percent_of_the_mean_size": 1.0, "mean_absolute_difference_in_changes_between_members_as_percent_of_their_mean_size": 5.2}, "PBEsol against r²SCAN": {"on_each_member's_sign": {"agree": 4, "disagree": 0}, "on_each_pair's_order": {"agree": 6, "disagree": 0}, "mean_difference": -0.0275, "mean_absolute_difference_as_percent_of_the_mean_size": 1.1, "mean_absolute_difference_in_changes_between_members_as_percent_of_their_mean_size": 5.0}}}, {"quantity": "shift from the substrate's own line, of a surface atom that the species has changed, in eV", "methods_and_checks": ["Plane-wave PAW DFT in VASP 6.6.1, as the difference of total energies with and without a core hole, corrected on a surface for the hole's periodic images. Each functional takes the same structure, which r²SCAN+rVV10 in our DFT code relaxed, mostly from a learned potential's proposal. Each element's binding energies are tied to one measured line, so the functionals' agreement on their size shows little, and it's their changes between members that test them. The runs have a frozen core, and on our test molecules r²SCAN's 2p shifts of Al, Si, P and S were on average 6 to 7% larger than all-electron PySCF's, by up to 0.6 eV, and some metals' were off by as large a share or more. A small shift whose initial- and final-state parts nearly cancel can be off by a larger one. A member with unlike atoms of an element gives the sort that its note names. Unless the quantity names an element, that atom can be of another element from one member to the next, as the one that binds comes first. Outside metals each face has its own zero, its vacuum level, so a change of binding energy between faces includes that of their potentials, and spectra wouldn't show it as it stands. Members can differ in their site and coverage, and their own records have the known errors."], "members": [{"member": "GeH4", "note": "2p3/2 of surface Si bonded to 3 Si, and to Ge of the species; its own record has a doubt; its sort is unchecked against measurements", "r²SCAN": 0.26, "HSE06": 0.29, "PBEsol": 0.24}, {"member": "AsH3", "note": "2p3/2 of surface Si bonded to 3 Si, and to As of the species; its own record has a doubt; its sort is unchecked against measurements", "r²SCAN": -0.05, "HSE06": -0.07, "PBEsol": -0.02}, {"member": "H2Se", "note": "2p3/2 of surface Si bonded to 3 Si, and to Se of the species; its own record has a doubt; its sort is unchecked against measurements", "r²SCAN": 0.26, "HSE06": 0.25, "PBEsol": 0.26}, {"member": "HBr", "note": "2p3/2 of surface Si bonded to 3 Si, and to Br of the species; its sort is unchecked against measurements", "r²SCAN": 0.72, "HSE06": 0.74, "PBEsol": 0.67}], "agreement": {"margin": 0.1, "all methods": {"on_each_member's_sign": {"agree": 3, "disagree": 0, "too_close_to_tell": 1}, "on_each_pair's_order": {"agree": 5, "disagree": 0, "too_close_to_tell": 1}}, "HSE06 against r²SCAN": {"on_each_member's_sign": {"agree": 3, "disagree": 0, "too_close_to_tell": 1}, "on_each_pair's_order": {"agree": 5, "disagree": 0, "too_close_to_tell": 1}, "mean_difference": 0.005, "mean_absolute_difference_as_percent_of_the_mean_size": 6.2, "mean_absolute_difference_in_changes_between_members_as_percent_of_their_mean_size": 7.8}, "PBEsol against r²SCAN": {"on_each_member's_sign": {"agree": 3, "disagree": 0, "too_close_to_tell": 1}, "on_each_pair's_order": {"agree": 5, "disagree": 0, "too_close_to_tell": 1}, "mean_difference": -0.01, "mean_absolute_difference_as_percent_of_the_mean_size": 7.8, "mean_absolute_difference_in_changes_between_members_as_percent_of_their_mean_size": 11.3}}}]}